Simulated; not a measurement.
{"property": "adsorption energy", "adsorbate": "HfF4", "adsorbate_name": "hafnium tetrafluoride", "adsorbate_formula": "F4Hf", "surface": "bare Mo(110)", "series": ["Adsorption of compounds of Hf on bare Mo(110), changing the ligands", "Adsorption of the compounds MF4 on bare Mo(110), changing the central atom M", "Adsorption of HfF4 on the close-packed faces of bare metals, changing the metal", "Adsorption of HfF4 on the metals, nitrides and oxides that meet in selective deposition, changing the surface"], "definition": "The energy of the slab with one adsorbate, less those of the relaxed clean slab and the free adsorbate, so that a negative one means binding. It has no zero-point, thermal or spin–orbit term.", "method": "Plane-wave PAW DFT, with a dipole correction and Gaussian smearing of 0.2 eV, extrapolated to none. r²SCAN+rVV10 relaxed the slabs at a cutoff of 570 eV with a Γ-centred 3×3 mesh. rev-vdW-DF2 and vdW-DF2 each relaxed the lowest structure and its references again, with no search of its own (so a looser form may be lower in it) and with the slab scaled to its own lattice, at 510 eV (570 for vdW-DF2). The free adsorbate is in a box, at Γ with 0.01 eV of smearing. The DFT code's cutoffs are the middle of a smooth edge, and its single points have its search for lower electronic states. The slab's runs have no spin.", "slab": "The slab was cut from the bulk crystal, with 4 atomic layers. The lowest 2 are held at the bulk's places. Its cell has 64 Mo, and one adsorbate on one side, which is 0.89 per nm².", "search": "The learned potential PET-MAD with D3 and another learned potential proposed poses from 208 starts and 48 further moves. DFT took a few steps in 10 trials, and went on to relax 2. The search was for the whole molecule, and didn't look for its reactions, whose products may lie much lower. Starts were put in contact, so a barrier may lie between the gas and a structure here.", "known_errors": "Against 16 measured energies of NH₃ and small organic molecules on Cu, Ag, Au and Pt, r²SCAN+rVV10 failed our check. It missed them by 0.22 eV on average (31% of their mean), always binding too strongly, and changes between like cases by 0.22 eV (42%). The other methods' errors in the energies were 11% in rev-vdW-DF2, 34% in vdW-DF2 and 55% in RPBE (4 cases). None of those adsorbates had F or Hf. Against the RPA on its own structures, on Cu, Ru, Mo and TiN, r²SCAN+rVV10 bound molecules more strongly by 0.42 eV on average (44%, in 38 cases), and atoms and radicals by 0.45 eV (12%, in 17). rev-vdW-DF2 did so by 21% and 13%. In 70 random cases, two searches that were at least as thorough as this one differed by over 0.05 eV in five (by up to 1.2 eV, or about 50%), and in a sixth only one of them found a minimum with the molecule whole. So a lower structure is missed in a few per cent or more. In 25 cases, 1.3 to 2 times the area moved the energy by 0.02 eV on average (1%), and 0.19 at most. On ten metallic faces two more held layers moved CO's and O's energies by 0.06 eV on average (2%), and by 0.13 at most.", "adsorption_energy_eV": {"r²SCAN+rVV10": -2.01, "rev-vdW-DF2": -1.56, "vdW-DF2": -1.24}, "agreement": "The 3 functionals agree on the sign. They span 0.77 eV, or 38% of r²SCAN+rVV10's value.", "log10_of_the_desorption_rate_per_s": {"about": "Only an estimate, which takes the binding energy for the barrier. Its prefactor of 1e16 per second is assumed, and could be off by two or three powers of ten. Each 0.1 eV of error in the energy is about another, and r²SCAN+rVV10 mostly binds too strongly, so the true rate is probably higher, and may lie outside the range. A reaction may come first.", "150 °C": {"r²SCAN+rVV10": -8, "range_over_the_functionals": [-8, 1]}, "300 °C": {"r²SCAN+rVV10": -2, "range_over_the_functionals": [-2, 5]}}, "in_r²SCAN+rVV10": {"geometry": {"about": "A bond here is a distance within 0.4 Å of the sum of two covalent radii, or 0.3 Å with H.", "binding": "Its Hf is bonded to 1 Mo of the surface; 3 of its F are each bonded to 1 Mo of the surface.", "bonds_to_the_surface": {"adsorbate Hf (which had bonds to 4 F) to surface Mo": {"ang": [2.8], "bond_index_ICOBI": [0.63]}, "adsorbate F (which had bonds to 1 Hf) to surface Mo": {"ang": [2.17, 2.18, 2.19], "bond_index_ICOBI": [0.24, 0.24, 0.23]}}, "height_of_its_lowest_F_over_the_outermost_Mo_ang": 2.18, "its_most_changed_bonds_free_and_adsorbed_ang": {"Hf–F": [[1.886, 2.043], [1.886, 2.038], [1.886, 2.036], [1.886, 1.9]]}, "largest_move_in_the_slab_but_for_H_ang": {"Mo": 0.14}, "shortest_distance_to_its_periodic_images_ang": 7.97}, "parts_of_the_energy_eV": {"straining_the_slab": 0.28, "straining_the_adsorbate": 2.75, "joining_the_two_in_those_shapes": -5.04}, "rVV10's_term_within_the_whole_eV": -0.44, "bader_charges_e": {"net_on_the_adsorbate's_atoms": -0.66, "at_its_closest_bonds_before_and_after": {"adsorbate Hf (which had bonds to 4 F)": [2.78, 2.31], "adsorbate F (which had bonds to 1 Hf)": [-0.69, -0.75], "surface Mo": [-0.06, -0.34]}}, "dipole_of_the_free_adsorbate_debye": 0.01, "work_function_clean_and_covered_eV": [4.74, 4.98], "d_band_centre_of_the_clean_site_from_the_fermi_level_eV": {"Mo": -0.22}, "vibrations": {"about": "Harmonic and unscaled. The slab is fixed but for atoms bonded to the adsorbate (unless 6.5 or more times as heavy as their partner), so some modes are partly the slab's. The zero-point change is with all of it fixed. The adsorbed list has only modes with over 12% of their kinetic energy on the adsorbate, so it may lack the Hf–Mo stretching against the surface, in which mostly the slab's lighter atom moves. Modes against the surface are rough, and those under 100 cm⁻¹ aren't listed.", "free_per_cm": [682, 663, 661, 661, 173, 173, 164, 163, 163], "adsorbed_per_cm": [634, 476, 438, 429, 335, 293, 289, 238, 230, 203, 180, 178, 168, 167, 161, 152, 144, 126, 121, 108], "change_of_zero_point_energy_on_adsorption_eV": 0.02}, "other_relaxed_structures": [{"binding": "2 of its F are each bonded to 1 Mo of the surface; its Hf is bonded to 2 Mo of the surface.", "closest_bonds": ["adsorbate F (which had bonds to 1 Hf) to surface Mo, 2.21 Å", "adsorbate F (which had bonds to 1 Hf) to surface Mo, 2.21 Å"], "energy_from_the_same_zero_eV": -1.6}], "structure": {"about": "In Å, from the slab's nearest atom, with z along the outward normal.", "cell_ang": [[10.891, 0.0, 0.0], [-3.63, 10.268, 0.0], [0.0, 0.0, 28.0]], "adsorbate": ["Hf 1.18 1.66 2.41", "F 1.86 2.65 3.89", "F 0.01 0.01 2.17", "F 2.58 0.20 2.28", "F -0.68 2.50 2.27"], "nearest_atoms_of_the_slab": ["Mo 0.00 0.00 0.00", "Mo -0.89 2.65 0.11", "Mo 2.80 0.05 0.11", "Mo 1.88 2.66 -0.11", "Mo -2.72 0.03 -0.05", "Mo 0.94 -2.55 -0.05", "Mo -1.78 5.18 -0.04", "Mo 5.47 0.05 -0.04", "Mo -3.61 2.61 -0.03", "Mo 3.66 -2.54 -0.03", "Mo -1.80 -2.55 -0.05", "Mo 0.95 5.19 -0.01", "Mo 4.57 2.62 -0.01"]}}, "as_the_other_functionals_relaxed_it": {"rev-vdW-DF2": {"lattice_longer_by_percent": 0.1, "bond_from_its_Hf_to_Mo_ang": 2.81}, "vdW-DF2": {"lattice_longer_by_percent": 2.7, "bond_from_its_Hf_to_Mo_ang": 2.9}}, "orbital_levels_from_the_vacuum_eV": {"about": "An empty level within 1.2 eV of the vacuum is left out.", "r²SCAN+rVV10": {"free_adsorbate": {"highest_filled": -10.6, "lowest_empty": -1.22}}}, "runs_below": "They are those on the slab with its adsorbate, and any that ran out of memory. The references' had like inputs, and are left out with their warnings. The first steps were stopped after six on purpose, which the DFT code can call a failure.", "run_times": ["relaxations with a learned potential, and not DFT (69 atoms): 9 s on one shared H100.", "search for poses with the learned potential PET-MAD-S 1.6.0 and D3 (69 atoms): 905 s on 16 vCPUs (AMD EPYC).", "r²SCAN+rVV10 first steps from several poses in the DFT code, 3 runs (69 atoms): 1,101 to 1,911 s each on 8 vCPUs (AMD EPYC).", "r²SCAN+rVV10 relaxation (69 atoms): 386 s on 8 vCPUs (AMD EPYC).", "r²SCAN+rVV10 forces at displaced structures, for vibrations, in the DFT code (69 atoms): 8,721 s on 8 vCPUs (AMD EPYC).", "run in the DFT code that needed more memory, 2 runs: 310 to 715 s each on 8 vCPUs (AMD EPYC).", "r²SCAN+rVV10 single point (69 atoms): 547 s on 16 vCPUs (AMD EPYC).", "r²SCAN+rVV10 single point (69 atoms): 513 s on 8 vCPUs (AMD EPYC).", "rev-vdW-DF2 relaxation (69 atoms): 358 s on 8 vCPUs (AMD EPYC).", "rev-vdW-DF2 single point (69 atoms): 165 s on 8 vCPUs (AMD EPYC).", "vdW-DF2 relaxation (69 atoms): 463 s on 8 vCPUs (AMD EPYC).", "vdW-DF2 single point (69 atoms): 87 s on 16 vCPUs (AMD EPYC)."]}